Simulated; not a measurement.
{"material": "amorphous SiO₂/largely crystalline HfO₂ with an oxide layer of 50% Tb and 50% Ti", "family": "dipole layers between amorphous silica and largely crystalline hafnia", "design": {"dopant": "Tb", "codopant": "Ti", "share": 50}, "added_cations_1e14_per_cm2": {"Tb": 3.63, "Ti": 3.63}, "method": "Learned potentials made this structure. NEP89 quenched the two films, and PET-MAD relaxed them, and then, with every mass set to 25 u, melted the middle of the stack at 5000 K, held it at 3200 K for 4.5 ps, cooled it to 1400 K in 9 ps and then to 100 K, and relaxed it. r²SCAN in our DFT code at 500 eV (PAW, Γ point, dipole correction) then relaxed it for up to 12 steps, towards 0.12 eV/Å. Atoms tagged 0 stayed where the potentials put them, and those tagged 2 moved as one body. The undoped stacks' and crystalline oxides' values were calculated beforehand in our DFT code, with the same PAW files. A threshold shift is the vacuum step of a blank, which is the same stack with a layer of HfO₂, less this stack's. The learned potential is poor for open 4f shells, so it melted Y in place of Tb, and only the DFT relaxation tells the two apart. There Tb is trivalent, with its 4f electrons held in the core, so their levels are left out of the gap.", "check_against_measurements": "This method missed its check: for six elements, differences between mean shifts were 0.32 V off, where 0.25 was allowed and predicting no change gives 0.44. That supports a large change's direction, and not its size. The other quantities are unchecked. No measured shift was compared for Tb. Measured with Ti alone, in other stacks: about +0.25 V for 1 nm of its oxide (Maeng et al., Applied Physics Letters 96, 082905, 2010).", "limits": "There is no silicon channel, gate metal or fixed charge, and the layer was put at the interface by hand. The potentials have no explicit long-range electrostatics. PET-MAD's energies favour large dipoles more than r²SCAN's do, so it probably exaggerates differences between layers. The slab's free faces can set its gap. The melt's height is fixed by an assumed volume for each oxide, which the added thickness mostly repeats.", "note": "This is one small glass. Its step scatters from glass to glass by 0.6 to 1.2 V, depending on the layer, so only the mean of many is a prediction. A state's shares are as our DFT code divides it among the atoms, and another division would give other shares.", "caution": "Some of these results are doubtful; see the notes after them.", "zero_of_the_shifts": "The blank only adds HfO₂ to HfO₂, which should shift nothing, yet its vacuum step lies 0.26 ± 0.05 V from that of the stack with no layer, for an unknown cause. So the zero of these shifts is unsure by about that much, and those from the blank were mostly more negative than the measured ones. This layer's mean shift is negative from the blank and positive from the stack with no layer, so the calculation doesn't show which way it moves a threshold.", "threshold_shift_of_all_cells_V": {"mean": -0.234, "standard_error": 0.068, "cells": 128, "mean_from_the_stack_with_no_layer": 0.031}, "r2SCAN": {"vacuum_step_hafnia_less_silica_eV": -2.033, "slab_gap_eV": 3.165, "highest_filled_state_shares": {"O": 0.93, "Si": 0.01, "Hf": 0.03, "Tb": 0.02, "Ti": 0.01}, "lowest_empty_state_shares": {"O": 0.24, "Si": 0.0, "Hf": 0.07, "Tb": 0.0, "Ti": 0.69}, "threshold_shift_V": 0.208, "largest_force_left_eV_per_angstrom": 1.416, "dopants": {"Tb": {"effective_coordination_number": 6.14, "oxygen_bond_angstrom": 2.323, "share_of_its_oxygens_on_Si": 0.25, "share_of_its_oxygens_on_Hf": 0.75}, "Ti": {"effective_coordination_number": 5.1, "oxygen_bond_angstrom": 1.927, "share_of_its_oxygens_on_Si": 0.19, "share_of_its_oxygens_on_Hf": 0.71}}, "Si_O_Si_bridges": 43, "oxygens_on_one_Si": 9, "O_O_bonds": 0}, "structure_from_the_learned_potentials": {"cell_angstrom": [10.5, 10.5, 29.0], "elements": "O Si O O O O O O Si Si O O O Si O O O Si O O Si O O O Si Si O Si Si Si Si O O O O O O Si Si O Si O Si O O O O O Si Si O O O Si O O O Si O O Si O Si O O Si Si O O O O O Hf O O O Hf O O O O O O O O O Hf O Hf O O O O O O O Hf O O O O O Hf O Hf O O O Hf O Hf Hf Hf O O O Hf O Hf Hf O O O Hf Hf O Hf O Hf O O Hf O O O Hf O Hf Hf Hf O Hf O O Tb O O Ti O O Ti O O Tb Ti O Tb O Ti O O O Tb O O O", "tags": "1100001100011111010100011011000110001000100101011100010010010101011010002121112222112222121221221112211112122222121211112112212221221111121221111111111111111111111111", "positions_angstrom": [[7.255, 8.361, 13.082], [0.736, 1.19, 9.344], [7.84, 9.416, 5.684], [8.157, 5.403, 7.474], [1.144, 0.239, 5.931], [3.814, 4.537, 5.672], [6.524, 8.867, 10.429], [6.704, 0.904, 9.737], [5.002, 1.686, 6.207], [2.759, 5.348, 6.634], [5.724, 2.92, 5.461], [5.977, 2.549, 12.548], [4.332, 10.269, 9.913], [3.181, 0.291, 10.981], [6.732, 5.487, 12.169], [5.007, 7.317, 11.987], [7.448, 3.324, 8.982], [8.079, 5.432, 13.039], [1.737, 1.59, 8.053], [1.781, 0.263, 10.192], [8.158, 5.497, 5.846], [0.932, 2.723, 5.733], [3.029, 6.828, 6.053], [9.404, 4.997, 9.795], [10.144, 7.841, 11.558], [9.995, 9.21, 8.737], [9.671, 8.634, 10.224], [10.313, 5.374, 11.084], [6.322, 9.556, 6.25], [4.019, 7.942, 6.668], [8.679, 4.283, 8.524], [5.38, 5.754, 9.965], [9.199, 6.32, 12.075], [1.177, 5.092, 6.533], [6.14, 9.698, 7.868], [0.122, 8.522, 5.688], [4.301, 4.51, 11.977], [4.744, 5.787, 8.53], [5.435, 4.437, 5.915], [9.903, 0.354, 8.786], [5.277, 5.762, 11.575], [5.652, 0.36, 5.59], [0.051, 3.935, 6.311], [3.568, 1.783, 11.602], [9.838, 3.474, 7.706], [5.147, 3.036, 10.05], [8.956, 8.503, 7.724], [0.709, 6.745, 10.952], [4.079, 9.756, 13.466], [6.212, 2.309, 9.1], [4.578, 7.365, 8.105], [5.369, 8.294, 5.837], [9.338, 4.465, 5.357], [6.086, 8.576, 11.976], [8.583, 6.984, 5.446], [2.973, 9.179, 6.578], [0.094, 2.201, 10.428], [1.333, 9.26, 6.535], [5.412, 1.902, 7.752], [0.545, 4.24, 11.874], [9.041, 8.372, 6.102], [5.403, 9.955, 12.52], [1.845, 1.586, 6.434], [10.177, 8.729, 12.842], [5.596, 4.886, 7.478], [4.72, 2.943, 11.607], [5.891, 10.022, 9.454], [3.397, 1.702, 6.024], [2.946, 9.795, 12.28], [3.217, 5.222, 8.217], [0.969, 8.95, 8.092], [6.674, 5.241, 5.217], [6.501, 7.794, 23.357], [9.223, 2.565, 20.087], [10.457, 6.055, 23.73], [1.662, 9.687, 15.799], [7.436, 9.786, 17.744], [5.792, 3.22, 15.236], [2.399, 9.551, 23.778], [5.204, 9.543, 23.727], [2.718, 4.296, 21.954], [10.498, 4.307, 21.767], [4.109, 9.503, 19.994], [6.437, 6.022, 20.101], [2.4, 6.046, 23.772], [7.974, 0.797, 21.966], [6.5, 0.794, 23.354], [7.646, 9.548, 23.783], [10.327, 4.164, 19.392], [0.004, 0.798, 21.77], [6.626, 9.589, 19.654], [10.45, 2.558, 23.721], [2.723, 0.796, 21.962], [9.83, 8.118, 17.882], [5.254, 7.788, 21.769], [7.976, 7.801, 21.973], [0.104, 7.692, 19.604], [8.332, 3.211, 15.445], [8.46, 9.262, 15.944], [5.247, 4.293, 21.761], [2.394, 2.55, 23.772], [10.229, 0.844, 15.459], [5.233, 0.695, 19.573], [1.893, 7.957, 18.676], [6.836, 4.615, 16.056], [0.006, 7.812, 21.778], [6.468, 4.471, 18.148], [7.97, 4.302, 21.96], [3.838, 6.045, 22.244], [7.641, 2.548, 23.772], [9.088, 6.051, 22.257], [1.25, 4.3, 23.35], [2.491, 2.557, 18.128], [5.253, 0.79, 21.766], [6.996, 0.858, 14.619], [5.203, 6.039, 23.722], [5.519, 7.869, 19.634], [1.288, 2.471, 19.735], [10.387, 9.753, 16.825], [1.724, 0.998, 14.62], [5.199, 2.546, 23.719], [4.233, 7.454, 18.079], [9.15, 0.472, 17.989], [1.256, 7.801, 23.36], [1.25, 0.8, 23.355], [3.928, 6.108, 20.156], [3.839, 9.547, 22.249], [7.646, 6.044, 23.781], [9.083, 2.551, 22.247], [9.719, 9.498, 20.198], [10.456, 9.559, 23.741], [3.834, 2.547, 22.243], [4.396, 2.572, 20.03], [0.949, 1.125, 12.791], [1.196, 0.122, 18.282], [10.166, 2.826, 15.915], [1.191, 5.738, 19.446], [6.496, 4.295, 23.349], [10.358, 0.868, 19.633], [9.092, 9.551, 22.261], [2.724, 7.799, 21.965], [5.1, 4.439, 19.59], [8.949, 4.848, 17.92], [9.202, 6.114, 20.079], [6.234, 7.855, 15.202], [3.869, 0.958, 18.015], [7.129, 7.576, 18.164], [10.388, 2.495, 12.302], [0.637, 3.018, 14.302], [0.621, 3.495, 17.601], [2.838, 6.3, 18.686], [2.316, 2.095, 16.201], [7.802, 5.89, 14.567], [5.311, 1.255, 15.993], [7.762, 5.958, 18.773], [3.767, 0.575, 14.42], [3.13, 9.402, 17.505], [5.7, 9.553, 16.697], [7.37, 2.426, 13.732], [5.596, 6.07, 16.004], [3.434, 4.429, 18.266], [8.776, 1.497, 12.849], [8.697, 10.026, 13.816], [8.591, 3.914, 12.93], [6.484, 1.12, 18.057], [4.308, 8.526, 14.447]]}, "structure_after_r2SCAN": {"cell_angstrom": [10.5, 10.5, 29.0], "elements": "O Si O O O O O O Si Si O O O Si O O O Si O O Si O O O Si Si O Si Si Si Si O O O O O O Si Si O Si O Si O O O O O Si Si O O O Si O O O Si O O Si O Si O O Si Si O O O O O Hf O O O Hf O O O O O O O O O Hf O Hf O O O O O O O Hf O O O O O Hf O Hf O O O Hf O Hf Hf Hf O O O Hf O Hf Hf O O O Hf Hf O Hf O Hf O O Hf O O O Hf O Hf Hf Hf O Hf O O Tb O O Ti O O Ti O O Tb Ti O Tb O Ti O O O Tb O O O", "tags": "1100001100011111010100011011000110001000100101011100010010010101011010002121112222112222121221221112211112122222121211112112212221221111121221111111111111111111111111", "positions_angstrom": [[7.496, 8.353, 12.948], [0.762, 1.159, 9.299], [7.84, 9.416, 5.684], [8.157, 5.403, 7.474], [1.144, 0.239, 5.931], [3.814, 4.537, 5.672], [6.554, 8.841, 10.378], [6.701, 0.91, 9.732], [5.002, 1.686, 6.207], [2.759, 5.348, 6.634], [5.724, 2.92, 5.461], [6.01, 2.446, 12.345], [4.365, 10.255, 9.974], [3.195, 0.314, 10.973], [6.862, 5.416, 12.068], [5.174, 7.267, 12.056], [7.448, 3.324, 8.982], [8.289, 5.419, 12.797], [1.737, 1.59, 8.053], [1.817, 0.23, 10.155], [8.158, 5.497, 5.846], [0.932, 2.723, 5.733], [3.029, 6.828, 6.053], [9.464, 5.003, 9.73], [10.29, 7.803, 11.452], [9.995, 9.21, 8.737], [9.699, 8.68, 10.236], [10.511, 5.37, 10.881], [6.322, 9.556, 6.25], [4.019, 7.942, 6.668], [8.679, 4.283, 8.524], [5.419, 5.775, 9.949], [9.391, 6.315, 11.872], [1.177, 5.092, 6.533], [6.14, 9.698, 7.868], [0.122, 8.522, 5.688], [4.395, 4.495, 11.96], [4.744, 5.787, 8.53], [5.435, 4.437, 5.915], [9.903, 0.354, 8.786], [5.397, 5.724, 11.55], [5.652, 0.36, 5.59], [0.051, 3.935, 6.311], [3.509, 1.823, 11.644], [9.838, 3.474, 7.706], [5.063, 3.026, 9.958], [8.956, 8.503, 7.724], [0.84, 6.782, 10.701], [4.246, 9.712, 13.49], [6.211, 2.312, 9.085], [4.578, 7.365, 8.105], [5.369, 8.294, 5.837], [9.338, 4.465, 5.357], [6.265, 8.511, 11.943], [8.583, 6.984, 5.446], [2.973, 9.179, 6.578], [0.188, 2.309, 10.225], [1.333, 9.26, 6.535], [5.412, 1.902, 7.752], [0.808, 4.284, 11.65], [9.041, 8.372, 6.102], [5.508, 9.842, 12.503], [1.845, 1.586, 6.434], [10.44, 8.596, 12.763], [5.596, 4.886, 7.478], [4.737, 2.939, 11.535], [5.914, 10.018, 9.448], [3.397, 1.702, 6.024], [2.98, 9.946, 12.405], [3.217, 5.222, 8.217], [0.969, 8.95, 8.092], [6.674, 5.241, 5.217], [6.546, 7.988, 22.752], [9.364, 2.784, 19.507], [10.502, 6.249, 23.125], [1.8, 9.651, 15.199], [7.758, 10.031, 17.559], [6.225, 3.362, 14.81], [2.444, 9.746, 23.173], [5.249, 9.737, 23.122], [2.762, 4.49, 21.349], [10.543, 4.501, 21.162], [4.137, 9.67, 19.411], [6.457, 6.208, 19.449], [2.444, 6.24, 23.166], [8.018, 0.991, 21.361], [6.544, 0.988, 22.749], [7.69, 9.742, 23.178], [10.394, 4.409, 18.837], [0.049, 0.992, 21.165], [6.668, 9.885, 19.337], [10.494, 2.753, 23.116], [2.768, 0.99, 21.357], [9.78, 8.29, 17.448], [5.299, 7.982, 21.164], [8.021, 7.995, 21.368], [0.242, 7.857, 19.026], [8.789, 3.084, 15.048], [8.563, 9.363, 15.589], [5.292, 4.487, 21.156], [2.438, 2.744, 23.167], [10.395, 0.756, 14.896], [5.285, 0.874, 19.035], [1.882, 7.964, 17.662], [7.515, 4.47, 15.852], [0.051, 8.006, 21.173], [6.707, 4.236, 17.878], [8.015, 4.496, 21.356], [3.882, 6.239, 21.639], [7.685, 2.742, 23.167], [9.133, 6.245, 21.652], [1.295, 4.494, 22.745], [2.649, 2.78, 17.622], [5.298, 0.984, 21.161], [7.255, 0.912, 14.283], [5.247, 6.233, 23.117], [5.599, 8.12, 19.09], [1.409, 2.635, 19.107], [10.613, 9.812, 16.358], [1.851, 0.888, 14.019], [5.243, 2.74, 23.114], [4.377, 7.583, 17.496], [9.4, 0.79, 17.367], [1.3, 7.995, 22.755], [1.295, 0.994, 22.75], [3.979, 6.315, 19.562], [3.884, 9.741, 21.644], [7.69, 6.238, 23.176], [9.128, 2.746, 21.642], [9.663, 9.706, 19.571], [10.5, 9.753, 23.136], [3.879, 2.741, 21.638], [4.31, 2.759, 19.434], [0.641, 0.855, 12.472], [1.295, 0.066, 17.851], [10.616, 2.737, 15.511], [1.322, 5.962, 19.022], [6.54, 4.489, 22.744], [10.499, 1.054, 19.069], [9.137, 9.745, 21.656], [2.769, 7.993, 21.36], [5.201, 4.591, 19.004], [9.02, 4.998, 17.315], [9.243, 6.304, 19.438], [6.777, 7.992, 15.194], [4.028, 1.18, 17.399], [7.34, 8.047, 17.966], [10.434, 2.56, 12.048], [0.975, 2.9, 13.803], [0.868, 3.948, 17.049], [2.935, 6.449, 18.041], [2.057, 1.996, 15.839], [8.158, 5.827, 14.352], [5.698, 1.451, 15.699], [7.733, 6.192, 18.118], [3.984, 0.519, 14.448], [3.46, 9.496, 16.702], [5.966, 9.723, 16.489], [7.529, 2.452, 13.392], [6.635, 6.209, 16.413], [3.601, 4.638, 17.605], [8.772, 1.571, 12.312], [9.063, 10.188, 13.415], [8.84, 3.93, 12.604], [6.705, 1.348, 17.705], [4.517, 8.517, 14.523]]}, "notes_on_the_results": {"known_limit": "Where our DFT code holds a lanthanide's 4f shell in the core, it uses pslibrary's PAW files with an added f projector. That projector was set by agreement with VASP, so a repeat in VASP isn't wholly independent. "}, "run_times": ["melt and quench of 2 cells with the learned potential PET-MAD, 64 runs (166 atoms): 2,041 to 7,983 s each on 4 vCPUs (AMD EPYC, Intel Xeon).", "r²SCAN relaxation in our DFT code, 128 runs (166 atoms): 125 to 1,268 s each on 16 vCPUs (AMD EPYC, Intel Xeon).", "HSE06 single point in our DFT code, 4 runs (166 atoms): 578 to 921 s each on 16 vCPUs (AMD EPYC, Intel Xeon)."]}